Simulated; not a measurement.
{"step": "Mo(CH2CHCH2)Cp(CO)2* → Mo(cyclo[CCHCHCHCH])(CH2CHCH2)(CO)2* + H*", "abbreviations": {"Cp": "cyclopentadienyl, C5H5"}, "face": "Mo(110)", "about": "Part of a network of reactions for the thermal atomic layer deposition of Mo on itself. The slab was cut from the crystal at rev-vdW-DF2's lattice (a = 3.149 Å), and is 6.7 Å thick, with its lowest 50% of atoms held. In rev-vdW-DF2's tests of this slab with Cl, CO and an adatom, a finer k-mesh than the energies' moved an energy of adsorption by up to 0.03 eV (1.5%), a wider cell (where the site was the same) by 0.02 eV (0.8%), and more held layers by 0.02 eV (0.9%), where the percentages are of those energies' mean size. ", "method": "Plane-wave PAW DFT in our DFT code. rev-vdW-DF2 made the structures and vibrations, from starts that learned potentials proposed, and r²SCAN+rVV10, optB88-vdW and RPBE are single points on those structures. optB88-vdW is close kin to rev-vdW-DF2, so their agreement shows little, and RPBE has no dispersion, so it binds large fragments too weakly. A star marks what is adsorbed. Each fragment is alone in its cell on a clean face, where a film that grows is crowded and rough. Energies are electronic, with no zero-point energy unless they say so. The slab is Mo100, with its lowest 50 atoms held, in a cell of 1.75 nm² by 25 Å, with a dipole correction. Its k-mesh is 2×2 shifted for structures and 3×3 for energies, which are extrapolated from a Gaussian smearing of 0.2 eV. Each energy had a search for lower electronic states. rev-vdW-DF2's also tested for a magnet, and the other methods have spin only where it found one. Wavenumbers are with the slab held still, so by the reduced mass the stretch of a bond to one of its atoms is too low, by up to about half where that atom is much the lighter. Reactants and products are each at their lowest found, and apart, from runs that aren't among those timed here. For a metal complex that any cycle doses, a whole silane, H2, O2, O3 and N2O, that is only among the forms in which it lands from the gas. Free molecules and solids were relaxed in rev-vdW-DF2 too, in cells and meshes of their own, and each method has one cutoff for them and the slab. Atoms count as bonded within 1.22 times the sum of their covalent radii plus 0.1 Å, and hollows of different stacking aren't told apart.", "search": "The learned potential PET-MAD began 18 scans and 40 guesses with the bonds half made, and refined the lowest, which it also tried at 24 other places. Another learned potential climbed from 32 copies of the lowest tops. DFT tried 2 of the lowest paths, and a lower one may exist. Moves between sites and conformers are taken to be faster than the step. One calculator jumped between all these structures, which is the likely cause of any warning on its trajectory's energy.", "known_errors": ["Against 15 barriers of small molecules on Ru, Rh, Ir and NiAl, derived from measurements (three are those of functionals that match molecular beams, one of them RPBE), the mean absolute error was 0.41 eV (46% of the mean size) in rev-vdW-DF2, 0.50 (55%) in r²SCAN+rVV10, 0.35 (39%) in optB88-vdW and 0.16 (18%) in RPBE. On average rev-vdW-DF2 put the 7 from the gas 0.56 eV (77%) too low, the 5 splittings on the surface 0.29 eV (31%) too low and the 3 recombinations 0.28 eV (22%) too high. In rev-vdW-DF2, 29 differences between them of over 0.2 eV (0.87 on average) were 58% off, and 86% had the right sign. So rev-vdW-DF2 missed our pass mark (0.2 eV and 25%, with differences under 50% off and 85% right in sign). RPBE met it. Trends between faces are barely tested. No measured case had a halogen, a precursor or a large ligand, or was on Mo or a silicide.", "In all 26 whole reactions that were checked against tabulated enthalpies (of metal halides, carbonyls and RuO₄), all four methods put the way from the gaseous precursor to the film too far uphill, by a mean 1.6 to 1.9 eV a molecule (47% to 57% of the mean size). Their spread doesn't show this error, and how it's shared among the steps is unknown.", "A random 162 steps were searched again on PET-MAD alone, about three times as hard and from another seed. In rev-vdW-DF2 its top was over 0.1 eV lower (about 14% of a typical barrier) in 24, and that much higher in 11. Only 10 of the lower ones were converged saddles that lead to the products, and those were at most 0.5 eV lower.", "As a test of the program alone, VASP made r²SCAN+rVV10 single points on the same structures for 1099 steps of smaller fragments without spin. Its barriers differed from our DFT code's by a mean 0.004 eV (0.6% of their mean size), and by at most 0.03."], "outcome": "The top is a saddle that was converged on DFT's forces, with a negative curvature along its mode. DFT relaxations from its two sides gave the structures before and after it. Those could stop at 0.05 eV/Å, so either may be a shelf and no true minimum.", "top_above_the_reactants_eV": {"rev-vdW-DF2": 0.95, "r²SCAN+rVV10": 1.1, "optB88-vdW": 1.05, "RPBE": 1.28, "range": "0.33 eV, 30% of their mean size (0.15 eV without RPBE)"}, "top_above_the_free_molecule_eV": {"rev-vdW-DF2": -4.22, "r²SCAN+rVV10": -4.65, "optB88-vdW": -3.81, "RPBE": -1.05, "range": "3.60 eV, 105% of their mean size (0.84 eV without RPBE)", "signs": "agree"}, "reaction_energy_eV": {"rev-vdW-DF2": -0.68, "r²SCAN+rVV10": -0.73, "optB88-vdW": -0.69, "RPBE": -0.6, "range": "0.13 eV, 19% of their mean size (0.05 eV without RPBE)", "signs": "agree"}, "rates": {"about": "By transition-state theory, at kT/h over the highest in free energy of the top and the two sides, with no tunnelling, diffusion or count of equivalent paths. Where two fragments meet, a constant is per site, and is to be multiplied by both coverages. The adsorbate's atoms vibrate harmonically on a rigid slab, with imaginary modes and those under 50 cm⁻¹ raised to that, which understates the entropy of what is loosely bound.", "°C": [200, 300, 400], "forward": {"rev-vdW-DF2_zero_point_change_to_the_top_eV": -0.19, "rev-vdW-DF2_prefactor_over_the_top_at_300_°C_per_s": "2.7e+12", "log10_rate_constant_per_s": {"rev-vdW-DF2": [4.2, 5.7, 6.8], "r²SCAN+rVV10": [2.7, 4.4, 5.7], "optB88-vdW": [3.2, 4.9, 6.0], "RPBE": [0.8, 2.8, 4.3], "range": [3.4, 2.9, 2.5], "range_without_RPBE": [1.5, 1.3, 1.1]}}, "backward": {"rev-vdW-DF2_zero_point_change_to_the_top_eV": -0.04, "rev-vdW-DF2_prefactor_over_the_top_at_300_°C_per_s": "6.5e+11", "log10_rate_constant_per_s": {"rev-vdW-DF2": [-5.2, -2.2, -0.1], "r²SCAN+rVV10": [-7.2, -3.9, -1.6], "optB88-vdW": [-6.3, -3.1, -0.9], "RPBE": [-7.7, -4.3, -1.9], "range": [2.5, 2.1, 1.8], "range_without_RPBE": [2.0, 1.7, 1.5]}}, "from_the_gas": {"about": "Of an ideal gas that is trapped at every collision, and then either leaves or takes this step, on 15 sites a nm².", "collisions_per_site_and_s_at_10_Pa": [5000.0, 4600.0, 4200.0], "log10_chance_per_collision": {"rev-vdW-DF2": [0.0, 0.0, 0.0], "r²SCAN+rVV10": [0.0, 0.0, 0.0], "optB88-vdW": [0.0, 0.0, 0.0], "RPBE": [0.0, 0.0, 0.0], "range": [0.0, 0.0, 0.0], "range_without_RPBE": [0.0, 0.0, 0.0]}}}, "in_rev-vdW-DF2": {"apart": {"Mo(CH2CHCH2)Cp(CO)2*": "Mo to 4 Mo; C to 3 Mo (×3); H to 1 Mo; C to 1 Mo; C to 2 Mo; O to 1 Mo; O to 2 Mo", "Mo(cyclo[CCHCHCHCH])(CH2CHCH2)(CO)2*": "Mo to 4 Mo; C to 1 Mo; C to 2 Mo (×4); C to 3 Mo (×2); O to 2 Mo (×2)", "H*": "H to 3 Mo"}, "along_the_path": {"before": {"eV_against_the_top_on_the_structures_mesh": -0.73, "parting_C14–H15_Å": 1.09, "bonded": "Mo to 4 Mo; C to 2 Mo (×3); H to 1 Mo; C to 3 Mo (×2); O to 1 Mo (×2)"}, "top": {"eV_against_the_top_on_the_structures_mesh": 0.0, "parting_C14–H15_Å": 1.45, "bonded": "Mo to 4 Mo; C to 2 Mo (×3); H to 1 Mo (×2); C to 1 Mo; C to 3 Mo (×2); O to 1 Mo (×2)"}, "after": {"eV_against_the_top_on_the_structures_mesh": -1.05, "parting_C14–H15_Å": 2.98, "bonded": "Mo to 4 Mo; C to 2 Mo (×4); H to 1 Mo; H to 3 Mo; C to 3 Mo (×2); O to 1 Mo (×2)"}}, "at_the_top": {"bonds_to_the_slab_Å": {"Mo1–Mo(s)": [2.54, 2.86, 2.87, 3.19], "C2–Mo(s)": [2.28, 2.35], "H3–Mo(s)": [2.1], "C5–Mo(s)": [2.45, 2.46], "C7–Mo(s)": [2.23, 2.51], "C14–Mo(s)": [2.28], "H15–Mo(s)": [1.82], "C20–Mo(s)": [2.1, 2.23, 2.32], "O21–Mo(s)": [2.1], "C22–Mo(s)": [2.13, 2.17, 2.25], "O23–Mo(s)": [2.09]}, "own_bonds_Å": {"Mo1–C5": 2.57, "C2–C5": 1.47, "Mo1–H6": 2.08, "C5–H6": 1.14, "C5–C7": 1.5, "Mo1–C10": 2.28, "Mo1–C12": 2.28, "C10–C12": 1.43, "Mo1–C14": 2.39, "C12–C14": 1.46, "Mo1–C16": 2.36, "C14–C16": 1.45, "Mo1–C18": 2.32, "C10–C18": 1.43, "C16–C18": 1.42, "Mo1–C20": 2.26, "C20–O21": 1.32, "Mo1–C22": 2.25, "C22–O23": 1.33}, "bader_charge_e": -3.06, "bader_charges_e": {"Mo1": 0.97, "C2": -0.36, "C5": -0.26, "C7": -0.34, "C10": -0.14, "C12": -0.17, "C14": -0.32, "C16": -0.1, "C18": -0.13, "C20": -0.11, "O21": -1.07, "C22": -0.2, "O23": -1.05}, "work_function_eV": {"clean": 4.84, "with_it": 4.24}, "d_band_centre_of_the_bonded_atoms_when_clean_eV": -0.2, "largest_move_of_a_slab_atom_Å": 0.29, "wavenumbers_cm-1": "919i 76 108 139 162 167 176 184 209 211 230 292 303 310 315 331 338 349 356 366 403 415 430 452 470 490 505 513 569 590 637 686 774 799 801 819 841 853 897 944 980 982 1010 1013 1039 1043 1070 1076 1099 1147 1158 1168 1215 1258 1313 1342 1362 1378 1383 1591 2493 2542 2644 2990 3011 3016 3125 3137 3149", "structure_Å": "Mo1 0.00 0.00 2.12; C2 -3.03 -1.68 1.93; H3 -4.16 -1.76 2.01; H4 -2.60 -2.49 2.55; C5 -2.55 -0.32 2.18; H6 -1.84 -0.22 3.07; C7 -3.48 0.85 2.07; H8 -4.56 0.53 2.18; H9 -3.29 1.65 2.79; C10 1.29 -0.55 3.92; H11 1.02 -1.38 4.58; C12 2.10 -0.63 2.75; H13 2.60 -1.55 2.41; C14 2.28 0.69 2.15; H15 3.67 1.01 1.86; C16 1.53 1.56 3.03; H17 1.40 2.63 2.87; C18 0.93 0.83 4.09; H19 0.32 1.25 4.88; C20 -0.89 2.00 1.55; O21 -0.76 3.16 2.16; C22 -0.13 -2.16 1.49; O23 -0.24 -3.30 2.17; Mo(s) 1.35 -1.46 0.07; Mo(s) 0.55 1.17 -0.07; Mo(s) -1.61 -1.36 0.17; Mo(s) -2.28 1.15 0.22; Mo(s) -4.25 -1.48 -0.07; Mo(s) -5.01 1.18 0.11; Mo(s) 3.19 1.11 0.10; Mo(s) -0.49 3.68 0.14; Mo(s) -0.44 -3.97 0.20"}}, "notes": ["Whatever has over nine atoms other than H is in a wider cell than the rest. Each energy is taken against its own cell's clean slab."], "doubts": ["Some of these results are doubtful; see the notes after them."], "notes_on_the_results": {"doubts": ["Mo(cyclo[CCHCHCHCH])(CH2CHCH2)(CO)2* has a ring that lies on the slab, and holds its Mo by only one carbon, so it's well on the way to splitting.", "On PET-MAD the molecule broke as it landed in 19 of 112 tries, so it probably also has a faster way to split than this one."]}, "run_times": ["a search for a fragment's poses with the learned potential PET-MAD (123 atoms): 1,533 s on 16 vCPUs (AMD EPYC).", "a search for a step's saddles with the learned potential PET-MAD (123 atoms): 1,959 s on 16 vCPUs (AMD EPYC).", "rev-vdW-DF2 search for a saddle and its ends in our DFT code, with the learned potential PET-MAD choosing the steps (123 atoms): 2,248 s on 16 vCPUs (AMD EPYC).", "rev-vdW-DF2 relaxation of a slab in our DFT code (100 atoms): 112 s on 16 vCPUs (AMD EPYC).", "rev-vdW-DF2 single point on a slab in our DFT code, with a search for lower electronic states, 3 runs (100 to 123 atoms): 64 to 610 s each on 16 vCPUs (AMD EPYC).", "r²SCAN+rVV10 single point on a slab in our DFT code, with a search for lower electronic states, 2 runs (100 to 123 atoms): 253 to 373 s each on 16 vCPUs (AMD EPYC).", "optB88-vdW single point on a slab in our DFT code, with a search for lower electronic states, 2 runs (100 to 123 atoms): 78 to 158 s each on 16 vCPUs (AMD EPYC).", "RPBE single point on a slab in our DFT code, with a search for lower electronic states, 2 runs (100 to 123 atoms): 63 to 141 s each on 16 vCPUs (AMD EPYC).", "searches for saddles and their ends with a learned potential, and not DFT (123 atoms): 19 s on one shared H100.", "rev-vdW-DF2 force constants of an adsorbate by finite differences in our DFT code, 4 runs (123 atoms): 1,322 to 1,897 s each on 16 vCPUs (AMD EPYC)."]}